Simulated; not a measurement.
{"formula": "Rb4P21I", "space_group": "Cmcm", "property": "band gap", "method": {"name": "HSE06, without phonons or spin–orbit coupling, but for the values that name the coupling", "program": "dft", "known_error": "In our tests on 150 semiconductors to which it gave 1 to 4 eV, HSE06 missed the measured gap by 0.3 eV on average, and was up to about 1 eV too narrow in ionic ones."}, "notes": ["The change that spin–orbit coupling makes to the gap is from HSE06 made self-consistent with it.", "Coordinates of k are in the reciprocal axes of the conventional cell."], "structure": {"cell": {"a": 22.008, "b": 13.211, "c": 9.796}, "sites": [["Rb", "8e", 0.1204, 0, 0], ["Rb", "8g", 0.0846, 0.3351, 0.25], ["P", "4c", 0, 0.5423, 0.25], ["P", "8f", 0, 0.3512, 0.5858], ["P", "8g", 0.1728, 0.5562, 0.25], ["P", "8g", 0.2202, 0.223, 0.25], ["P", "8g", 0.2301, 0.061, 0.25], ["P", "16h", 0.0743, 0.2427, 0.6345], ["P", "16h", 0.1506, 0.3398, 0.5752], ["P", "16h", 0.2211, 0.2192, 0.5841], ["I", "4c", 0, 0.0906, 0.25]], "relaxed_in": "r²SCAN+rVV10", "starting_structure": "a measured one from the Crystallography Open Database"}, "values": {"band_gap_eV": 1.9, "gap_type": "indirect", "valence_top_at": "zone-boundary point k = (0.5, 0.5, 0)", "conduction_bottom_at": "zone-boundary point k = (1, 0, 0)", "least_direct_gap_eV": 1.99, "least_direct_gap_at": "zone-boundary point k = (1, 0, 0)", "band_gap_with_spin_orbit_eV": 1.9, "least_direct_gap_with_spin_orbit_eV": 1.99}, "ground_state": {"method": "r²SCAN+rVV10", "program": "dft", "energy_above_hull_meV_per_atom": 0, "band_gap_eV": 1.36, "band_gap_with_spin_orbit_eV": 1.36, "magnetic_order": "none"}, "notes_on_the_results": {"notes": ["At their nearest, the two edges' k-points lie 0.28 Å⁻¹ apart."]}, "run_times": {"this_property": ["HSE06 single point with band energies, 2 runs (52 atoms, 4 k-points): 33 s (bands at 3 k-points) and 33 s (bands at 1 k-point) on 32 vCPUs.", "HSE06+SOC single point with band energies (52 atoms, 4 k-points, bands at 1 k-point): 2.0 min on 32 vCPUs (AMD EPYC).", "Together these used 99 vCPU-minutes."]}}